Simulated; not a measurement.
{"material": "Pt(001) on Ni₂B(112) (CuAl₂ structure)", "family": "metal films on borides", "design": {"metal": "Pt(001)", "substrate": "Ni2B(112)"}, "interface": "Pt(001) on Ni₂B(112) (CuAl₂ structure)", "metal_structure": "fcc", "model": "A clean film on a clean face, at 0 K. It is strained to a common cell with at least six of its atoms to a layer, and never to a smaller one or a multiple of that, even where the two lattices match, so it usually meets the face at many different sites. The work of adhesion is the work to part them, or twice the metal's surface energy if that is less. The contact angle follows from it by the Young–Dupré equation.", "method": "r²SCAN+rVV10 with PAW at 450 eV, in the DFT code. The learned potential PET-MAD searched for the face's reconstruction and the film's placing, and DFT relaxed the lowest that it found, with the ceramic's lower half held and the film's outer layers rigid. There is no dipole correction. Each material's crystal and surface energy, and an insulator's band edges, were calculated once beforehand, and aren't among this design's timed runs.", "check_against_measurements": {"summary": "The work of adhesion was compared with published wetting, mostly read at second hand (Samsonov 1973, Passerone 2006 and 2007, and others). Nearly all is of liquid drops, whose works were divided by 0.78, the median ratio of the liquids' measured tensions to the calculated surface energies. On 18 pairs, changes were 1.21 J/m² off, against 1.36 for predicting none. All 18 were calculated to wet fully, though 13 were measured at over 90°, perhaps on oxidised faces. Each value is then twice the metal's surface energy, whatever the substrate. With one disputed pair, Cu on TiB₂, the method is no better than predicting no change. The height is unchecked. Those pairs are all on TiB₂, ZrB₂ and HfB₂, so the other borides are unchecked, as are films of Sb, Bi and compounds.", "properties": {"work of adhesion": {"bar": "missed, with an error in a change of 1.21 J/m² where at most 0.45 was allowed, and 55% of signs right where 80% were needed", "least_change_taken_as_resolved": "1.3 J/m²"}}}, "work_of_adhesion_J_per_m2": 4.38, "work_to_part_J_per_m2": 4.38, "work_to_part_before_sides_relax_J_per_m2": 5.46, "work_to_part_by_PET_MAD_J_per_m2": 3.45, "given_back_as_sides_relax_J_per_m2": {"film": 0.37, "ceramic": 0.71}, "contact_angle_degrees": 41, "metal_surface_energy_J_per_m2": 2.5, "ceramic_surface_energy_mean_of_both_faces_J_per_m2": 2.88, "first_layer_above_highest_ceramic_atom_angstrom": 1.13, "first_layer_to_nearest_ceramic_atom": {"Pt–Ni": {"least_angstrom": 2.36, "mean_angstrom": 2.49, "film_atoms": 15, "film_atoms_near_the_least": 15, "near_means_within_angstrom": 0.35}, "Pt–B": {"least_angstrom": 2.08, "mean_angstrom": 2.29, "film_atoms": 15, "film_atoms_near_the_least": 12, "near_means_within_angstrom": 0.35}}, "in_the_top_angstrom_of_a_cell_of_the_bare_face": "3 Ni and 2 B", "area_angstrom2": 113.1, "film_principal_strains": [0.0024, -0.0243], "angle_as_laid_between_film_shortest_in_plane_bond_and_face_shortest_repeat_degrees": 0.0, "k_mesh": [3, 2, 1], "crystals": ["Ni₂B is indexed in I4/mcm, with a = 4.919 Å, c = 4.199 Å, as DFT relaxed it. It started from the Crystallography Open Database's entry 1511265, which PET-MAD relaxed first."], "structure_relaxed_by_PET_MAD": {"cell_angstrom": [[0.0, 8.126, 0.0], [-13.913, 0.0, 0.0], [0.0, 0.0, 26.899]], "elements": ["Ni", "Ni", "Ni", "Ni", "Ni", "Ni", "Ni", "Ni", "B", "B", "B", "B", "Ni", "Ni", "Ni", "Ni", "B", "B", "B", "B", "Ni", "Ni", "Ni", "Ni", "Ni", "Ni", "Ni", "Ni", "Ni", "Ni", "Ni", "Ni", "Ni", "Ni", "Ni", "Ni", "B", "B", "B", "B", "B", "B", "B", "B", "Ni", "Ni", "Ni", "Ni", "Ni", "Ni", "Ni", "Ni", "Ni", "Ni", "Ni", "Ni", "Ni", "Ni", "Ni", "Ni", "B", "B", "B", "B", "B", "B", "B", "B", "Ni", "Ni", "Ni", "Ni", "Ni", "Ni", "Ni", "Ni", "Ni", "Ni", "Ni", "Ni", "Ni", "Ni", "Ni", "Ni", "B", "B", "B", "B", "B", "B", "B", "B", "Ni", "Ni", "Ni", "Ni", "Ni", "Ni", "Ni", "Ni", "Ni", "Ni", "Ni", "Ni", "B", "B", "B", "B", "Ni", "Ni", "Ni", "Ni", "B", "B", "B", "B", "Ni", "Ni", "Ni", "Ni", "Pt", "Pt", "Pt", "Pt", "Pt", "Pt", "Pt", "Pt", "Pt", "Pt", "Pt", "Pt", "Pt", "Pt", "Pt", "Pt", "Pt", "Pt", "Pt", "Pt", "Pt", "Pt", "Pt", "Pt", "Pt", "Pt", "Pt", "Pt", "Pt", "Pt", "Pt", "Pt", "Pt", "Pt", "Pt", "Pt", "Pt", "Pt", "Pt", "Pt", "Pt", "Pt", "Pt", "Pt", "Pt", "Pt", "Pt", "Pt", "Pt", "Pt", "Pt", "Pt", "Pt", "Pt", "Pt", "Pt", "Pt", "Pt", "Pt", "Pt"], "positions_angstrom": [[-1.74, 0.686, 5.5], [-8.696, 0.686, 5.5], [-1.74, 4.748, 5.5], [-8.696, 4.748, 5.5], [-4.0, 3.626, 6.013], [-10.957, 3.626, 6.013], [-4.0, 7.689, 6.013], [-10.957, 7.689, 6.013], [-3.392, 1.641, 6.047], [-10.349, 1.641, 6.047], [-3.392, 5.704, 6.047], [-10.349, 5.704, 6.047], [-6.436, 3.626, 6.013], [-13.392, 3.626, 6.013], [-6.436, 7.689, 6.013], [-13.392, 7.689, 6.013], [-0.087, 1.641, 6.047], [-7.044, 1.641, 6.047], [-0.087, 5.704, 6.047], [-7.044, 5.704, 6.047], [-1.74, 2.728, 6.594], [-8.696, 2.728, 6.594], [-1.74, 6.791, 6.594], [-8.696, 6.791, 6.594], [-5.218, 1.639, 6.922], [-12.175, 1.639, 6.922], [-5.218, 5.702, 6.922], [-12.175, 5.702, 6.922], [-0.566, 0.673, 7.808], [-7.523, 0.673, 7.808], [-0.566, 4.736, 7.808], [-7.523, 4.736, 7.808], [-2.913, 0.673, 7.808], [-9.87, 0.673, 7.808], [-2.913, 4.736, 7.808], [-9.87, 4.736, 7.808], [-13.892, 2.698, 7.744], [-6.936, 2.698, 7.744], [-13.892, 6.761, 7.744], [-6.936, 6.761, 7.744], [-3.5, 2.698, 7.745], [-10.457, 2.698, 7.745], [-3.5, 6.761, 7.745], [-10.457, 6.761, 7.745], [-5.218, 3.724, 8.351], [-12.174, 3.724, 8.351], [-5.218, 7.787, 8.351], [-12.174, 7.787, 8.351], [-1.739, 2.77, 8.962], [-8.696, 2.77, 8.962], [-1.739, 6.833, 8.962], [-8.696, 6.833, 8.962], [-4.044, 1.766, 9.569], [-11.001, 1.766, 9.569], [-4.044, 5.829, 9.569], [-11.001, 5.829, 9.569], [-6.39, 1.766, 9.569], [-13.347, 1.766, 9.569], [-6.39, 5.829, 9.569], [-13.347, 5.829, 9.569], [-3.478, 3.798, 9.569], [-10.435, 3.798, 9.569], [-3.478, 7.861, 9.569], [-10.435, 7.861, 9.569], [0.0, 3.798, 9.569], [-6.956, 3.798, 9.569], [0.0, 7.861, 9.569], [-6.956, 7.861, 9.569], [-1.739, 0.78, 10.189], [-8.717, 0.759, 10.169], [-1.73, 4.841, 10.192], [-8.713, 4.818, 10.206], [-5.232, 3.878, 10.77], [-12.167, 3.874, 10.812], [-5.206, 7.966, 10.759], [-12.168, 7.958, 10.808], [-0.534, 2.893, 11.32], [-7.535, 2.862, 11.367], [-0.556, 6.921, 11.331], [-7.547, 6.915, 11.336], [-2.922, 2.902, 11.352], [-9.923, 2.864, 11.424], [-2.896, 6.946, 11.286], [-9.907, 6.93, 11.393], [-13.879, 0.865, 11.36], [-6.934, 0.839, 11.4], [-13.915, 4.899, 11.439], [-6.955, 4.899, 11.447], [-3.423, 0.915, 11.474], [-10.522, 0.866, 11.496], [-3.477, 4.928, 11.356], [-10.476, 4.906, 11.497], [-5.201, 1.886, 12.103], [-12.215, 1.885, 12.251], [-5.276, 5.974, 12.027], [-12.167, 5.932, 12.158], [-1.604, 1.059, 12.537], [-8.706, 0.827, 12.506], [-1.764, 4.779, 12.629], [-8.705, 4.889, 12.606], [-4.069, 4.182, 13.11], [-11.023, 3.948, 13.309], [-3.998, 8.01, 13.095], [-11.072, 7.97, 13.25], [-5.356, 2.063, 14.115], [-10.398, 1.859, 13.269], [-3.443, 6.033, 13.04], [-10.362, 5.976, 13.226], [-6.389, 3.927, 13.222], [-13.47, 3.933, 13.206], [-6.345, 7.969, 13.124], [-13.49, 8.081, 13.154], [-0.057, 2.071, 14.193], [-6.979, 1.864, 13.175], [-0.128, 5.964, 13.123], [-7.002, 5.964, 13.158], [-3.27, 2.106, 13.711], [-8.661, 2.824, 13.684], [-1.794, 7.03, 13.473], [-8.636, 7.027, 13.679], [-15.39, 6.058, 15.6], [-12.826, 6.123, 14.812], [-10.181, 6.216, 15.346], [-6.852, 6.271, 15.248], [-18.047, 6.137, 15.01], [-15.446, 3.453, 14.998], [-12.654, 3.454, 15.461], [-9.963, 3.588, 15.601], [-7.233, 3.648, 15.588], [-18.392, 3.478, 15.47], [-15.438, 8.874, 15.179], [-12.626, 8.881, 15.318], [-9.893, 9.038, 15.19], [-7.167, 9.095, 15.204], [-18.334, 8.805, 15.456], [-16.861, 7.52, 17.399], [-14.035, 7.524, 17.39], [-11.287, 7.585, 17.39], [-8.516, 7.583, 17.251], [-5.757, 7.562, 17.416], [-16.874, 4.797, 17.412], [-14.077, 4.787, 17.46], [-11.37, 4.912, 17.443], [-8.551, 4.95, 17.476], [-5.711, 4.907, 17.423], [-16.828, 2.108, 17.364], [-14.121, 2.093, 17.393], [-11.336, 2.122, 17.459], [-8.541, 2.118, 17.444], [-5.744, 2.13, 17.489], [-15.474, 6.196, 19.436], [-12.692, 6.196, 19.436], [-9.909, 6.196, 19.436], [-7.126, 6.196, 19.436], [-18.257, 6.196, 19.436], [-15.474, 3.488, 19.436], [-12.692, 3.488, 19.436], [-9.909, 3.488, 19.436], [-7.126, 3.488, 19.436], [-18.257, 3.488, 19.436], [-15.474, 8.905, 19.436], [-12.692, 8.905, 19.436], [-9.909, 8.905, 19.436], [-7.126, 8.905, 19.436], [-18.257, 8.905, 19.436], [-16.865, 7.551, 21.399], [-14.083, 7.551, 21.399], [-11.3, 7.551, 21.399], [-8.518, 7.551, 21.399], [-5.735, 7.551, 21.399], [-16.865, 4.842, 21.399], [-14.083, 4.842, 21.399], [-11.3, 4.842, 21.399], [-8.518, 4.842, 21.399], [-5.735, 4.842, 21.399], [-16.865, 2.134, 21.399], [-14.083, 2.134, 21.399], [-11.3, 2.134, 21.399], [-8.518, 2.134, 21.399], [-5.735, 2.134, 21.399]]}, "structure_relaxed_by_DFT": {"cell_angstrom": [[0.0, 8.126, 0.0], [-13.913, 0.0, 0.0], [0.0, 0.0, 26.899]], "elements": ["Ni", "Ni", "Ni", "Ni", "Ni", "Ni", "Ni", "Ni", "B", "B", "B", "B", "Ni", "Ni", "Ni", "Ni", "B", "B", "B", "B", "Ni", "Ni", "Ni", "Ni", "Ni", "Ni", "Ni", "Ni", "Ni", "Ni", "Ni", "Ni", "Ni", "Ni", "Ni", "Ni", "B", "B", "B", "B", "B", "B", "B", "B", "Ni", "Ni", "Ni", "Ni", "Ni", "Ni", "Ni", "Ni", "Ni", "Ni", "Ni", "Ni", "Ni", "Ni", "Ni", "Ni", "B", "B", "B", "B", "B", "B", "B", "B", "Ni", "Ni", "Ni", "Ni", "Ni", "Ni", "Ni", "Ni", "Ni", "Ni", "Ni", "Ni", "Ni", "Ni", "Ni", "Ni", "B", "B", "B", "B", "B", "B", "B", "B", "Ni", "Ni", "Ni", "Ni", "Ni", "Ni", "Ni", "Ni", "Ni", "Ni", "Ni", "Ni", "B", "B", "B", "B", "Ni", "Ni", "Ni", "Ni", "B", "B", "B", "B", "Ni", "Ni", "Ni", "Ni", "Pt", "Pt", "Pt", "Pt", "Pt", "Pt", "Pt", "Pt", "Pt", "Pt", "Pt", "Pt", "Pt", "Pt", "Pt", "Pt", "Pt", "Pt", "Pt", "Pt", "Pt", "Pt", "Pt", "Pt", "Pt", "Pt", "Pt", "Pt", "Pt", "Pt", "Pt", "Pt", "Pt", "Pt", "Pt", "Pt", "Pt", "Pt", "Pt", "Pt", "Pt", "Pt", "Pt", "Pt", "Pt", "Pt", "Pt", "Pt", "Pt", "Pt", "Pt", "Pt", "Pt", "Pt", "Pt", "Pt", "Pt", "Pt", "Pt", "Pt"], "positions_angstrom": [[-1.74, 0.686, 5.5], [-8.696, 0.686, 5.5], [-1.74, 4.748, 5.5], [-8.696, 4.748, 5.5], [-4.0, 3.626, 6.013], [-10.957, 3.626, 6.013], [-4.0, 7.689, 6.013], [-10.957, 7.689, 6.013], [-3.392, 1.641, 6.047], [-10.349, 1.641, 6.047], [-3.392, 5.704, 6.047], [-10.349, 5.704, 6.047], [-6.436, 3.626, 6.013], [-13.392, 3.626, 6.013], [-6.436, 7.689, 6.013], [-13.392, 7.689, 6.013], [-0.087, 1.641, 6.047], [-7.044, 1.641, 6.047], [-0.087, 5.704, 6.047], [-7.044, 5.704, 6.047], [-1.74, 2.728, 6.594], [-8.696, 2.728, 6.594], [-1.74, 6.791, 6.594], [-8.696, 6.791, 6.594], [-5.218, 1.639, 6.922], [-12.175, 1.639, 6.922], [-5.218, 5.702, 6.922], [-12.175, 5.702, 6.922], [-0.566, 0.673, 7.808], [-7.523, 0.673, 7.808], [-0.566, 4.736, 7.808], [-7.523, 4.736, 7.808], [-2.913, 0.673, 7.808], [-9.87, 0.673, 7.808], [-2.913, 4.736, 7.808], [-9.87, 4.736, 7.808], [-13.892, 2.698, 7.744], [-6.936, 2.698, 7.744], [-13.892, 6.761, 7.744], [-6.936, 6.761, 7.744], [-3.5, 2.698, 7.745], [-10.457, 2.698, 7.745], [-3.5, 6.761, 7.745], [-10.457, 6.761, 7.745], [-5.218, 3.724, 8.351], [-12.174, 3.724, 8.351], [-5.218, 7.787, 8.351], [-12.174, 7.787, 8.351], [-1.739, 2.77, 8.962], [-8.696, 2.77, 8.962], [-1.739, 6.833, 8.962], [-8.696, 6.833, 8.962], [-4.044, 1.766, 9.569], [-11.001, 1.766, 9.569], [-4.044, 5.829, 9.569], [-11.001, 5.829, 9.569], [-6.39, 1.766, 9.569], [-13.347, 1.766, 9.569], [-6.39, 5.829, 9.569], [-13.347, 5.829, 9.569], [-3.478, 3.798, 9.569], [-10.435, 3.798, 9.569], [-3.478, 7.861, 9.569], [-10.435, 7.861, 9.569], [0.0, 3.798, 9.569], [-6.956, 3.798, 9.569], [0.0, 7.861, 9.569], [-6.956, 7.861, 9.569], [-1.753, 0.772, 10.22], [-8.72, 0.759, 10.17], [-1.733, 4.843, 10.195], [-8.716, 4.815, 10.196], [-5.227, 3.861, 10.758], [-12.166, 3.853, 10.797], [-5.206, 7.95, 10.749], [-12.167, 7.943, 10.798], [-0.529, 2.901, 11.301], [-7.538, 2.846, 11.357], [-0.558, 6.906, 11.315], [-7.555, 6.904, 11.311], [-2.911, 2.9, 11.342], [-9.91, 2.845, 11.406], [-2.909, 6.942, 11.275], [-9.906, 6.922, 11.372], [-13.869, 0.838, 11.317], [-6.946, 0.818, 11.353], [-13.911, 4.893, 11.39], [-6.958, 4.881, 11.403], [-3.412, 0.921, 11.509], [-10.512, 0.85, 11.446], [-3.476, 4.92, 11.327], [-10.477, 4.886, 11.45], [-5.221, 1.866, 12.069], [-12.232, 1.877, 12.257], [-5.262, 5.953, 12.01], [-12.181, 5.919, 12.131], [-1.513, 1.127, 12.556], [-8.711, 0.812, 12.501], [-1.754, 4.811, 12.619], [-8.715, 4.872, 12.575], [-4.043, 4.163, 13.078], [-11.027, 3.933, 13.261], [-4.04, 7.967, 13.076], [-11.065, 7.949, 13.207], [-5.387, 2.041, 14.086], [-10.401, 1.858, 13.222], [-3.443, 6.02, 13.042], [-10.374, 5.96, 13.171], [-6.378, 3.924, 13.18], [-13.469, 3.966, 13.163], [-6.374, 7.943, 13.08], [-13.476, 8.033, 13.127], [-0.021, 2.042, 14.112], [-6.985, 1.857, 13.136], [-0.14, 5.992, 13.152], [-7.009, 5.937, 13.099], [-3.313, 2.042, 13.628], [-8.657, 2.816, 13.644], [-1.821, 7.095, 13.404], [-8.642, 6.992, 13.624], [-15.389, 5.99, 15.463], [-12.801, 6.102, 14.816], [-10.169, 6.191, 15.284], [-6.871, 6.233, 15.182], [-18.069, 6.123, 14.992], [-15.436, 3.399, 14.89], [-12.637, 3.419, 15.377], [-9.953, 3.579, 15.538], [-7.216, 3.62, 15.529], [-18.365, 3.442, 15.407], [-15.419, 8.837, 15.152], [-12.616, 8.868, 15.259], [-9.885, 9.028, 15.117], [-7.139, 9.067, 15.155], [-18.304, 8.805, 15.419], [-16.831, 7.51, 17.315], [-14.037, 7.51, 17.297], [-11.297, 7.563, 17.309], [-8.508, 7.572, 17.187], [-5.742, 7.538, 17.333], [-16.856, 4.785, 17.324], [-14.061, 4.783, 17.36], [-11.363, 4.892, 17.374], [-8.532, 4.932, 17.4], [-5.688, 4.894, 17.352], [-16.8, 2.103, 17.298], [-14.104, 2.09, 17.32], [-11.309, 2.098, 17.38], [-8.531, 2.095, 17.375], [-5.749, 2.113, 17.414], [-15.466, 6.187, 19.327], [-12.683, 6.187, 19.327], [-9.9, 6.187, 19.327], [-7.118, 6.187, 19.327], [-18.248, 6.187, 19.327], [-15.466, 3.478, 19.327], [-12.683, 3.478, 19.327], [-9.9, 3.478, 19.327], [-7.118, 3.478, 19.327], [-18.248, 3.478, 19.327], [-15.466, 8.896, 19.327], [-12.683, 8.896, 19.327], [-9.9, 8.896, 19.327], [-7.118, 8.896, 19.327], [-18.248, 8.896, 19.327], [-16.857, 7.541, 21.29], [-14.074, 7.541, 21.29], [-11.292, 7.541, 21.29], [-8.509, 7.541, 21.29], [-5.726, 7.541, 21.29], [-16.857, 4.833, 21.29], [-14.074, 4.833, 21.29], [-11.292, 4.833, 21.29], [-8.509, 4.833, 21.29], [-5.726, 4.833, 21.29], [-16.857, 2.124, 21.29], [-14.074, 2.124, 21.29], [-11.292, 2.124, 21.29], [-8.509, 2.124, 21.29], [-5.726, 2.124, 21.29]]}, "notes_on_the_results": {"warnings": ["The ceramic's top, from which the height is taken, is at its highest B, and 0.48 Å above the bare face's. Of the atoms in its outer 1 Å, 3 of 8 B have risen by 0.14 to 1.03 Å, 1 of 12 Ni has risen by 0.14 Å and 1 of 12 Ni has sunk by 0.23 Å. The rest have kept their heights within 0.1 Å.", "Relaxed from where they part, the two sides would give 4.56 J/m². The work to part is less, since a side lies lower when it's relaxed as it was first made."]}, "run_times": ["search of a film's placings with PET-MAD (180 atoms): 223 s on 16 vCPUs (AMD EPYC).", "r²SCAN+rVV10 relaxation of a slab, 5 runs (60 to 180 atoms): 47 to 1,570 s each on 16 vCPUs (AMD EPYC, Intel Xeon)."]}